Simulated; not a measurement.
{"formula": "TiNBr", "space_group": "Pmmn", "property": "point defect", "of": {"defect": "interstitial Br"}, "method": {"name": "HSE06 supercell at one k-point, with the atoms held where r²SCAN+rVV10 left them after a search in PBEsol, and corrected for its size", "program": "VASP 6.6.1, with our DFT code for the band gap and the permittivities, our DFT code for the step to the valence-band top, and pydefect 0.10.1 for the correction", "known_error": "This sort of defect wasn't checked systematically, but donors' levels deeper than 0.1 eV were 0.3 eV from measured ones on average, and anion vacancies' 0.5 eV. Any check of this hybrid's levels against measurement, here or in the notes, used r²SCAN's step from the supercell's highest filled level to the valence-band top. None was repeated with the hybrid's own step, which is used here. That step is calculated in our DFT code, and is taken to be the same in VASP."}, "notes": ["Charges from +1 to −1 were calculated, in a supercell of 48 atoms whose images lie 10.3 Å apart. There, at one mean-value k-point, away from Γ, VASP relaxed twelve defect structures with PBEsol, and then, with r²SCAN+rVV10, the best at each charge that the defect held. A relaxation stops, often at its first step in the second functional, once it is predicted to gain under 4 meV more in the first or 8 meV in the second, and that gain is counted. One that runs out of steps may have up to 50 meV left. The size correction (after Kumagai and Oba) uses a static permittivity of 5 to 78 by axis.", "Only its likeliest places were calculated, so a lower one may have been missed. Only the nearest neighbours are listed, so longer bonds may be left out."], "caution": "The crystal's structure or ground state is in some doubt; see the notes after the results.", "values": {"host_band_gap_eV": 1.6, "stable_charges": [1, -1], "transition_levels": [{"charges": "+1/-1", "above_valence_band_eV": 1.16, "below_conduction_band_eV": 0.44}]}, "structure": {"origin_choice": 2, "cell": {"a": 3.354, "b": 3.913, "c": 8.333}, "sites": [["Ti", "2a", 0.25, 0.25, 0.0903], ["N", "2b", 0.25, 0.75, 0.041], ["Br", "2b", 0.25, 0.75, 0.6718]], "relaxed_in": "r²SCAN+rVV10", "starting_structure": "a measured one from the Crystallography Open Database"}, "ground_state": {"method": "r²SCAN+rVV10", "program": "our DFT code", "energy_above_hull_meV_per_atom": 0, "magnetic_order": "none"}, "notes_on_the_results": {"notes": ["VASP then ran HSE06 on three of the defect's structures and on the perfect cell, with the atoms held. Those are the states that were stable in r²SCAN or might become so, and the hybrid hasn't tested any other charge. The valence-band top is the perfect cell's highest level, moved by HSE06's own step from its k-point to the true top, and the gap of 1.6 eV is HSE06's by our DFT code. The step from the perfect cell's highest filled level to the valence-band top is 0.39 eV, by two HSE06 runs in our DFT code on r²SCAN+rVV10's structures: the perfect supercell at its one k-point, and the crystal's own cell on a k-mesh. Having only one k-point shifts that level, usually downwards through the exact exchange, and counting the step from it cancels that error.", "As the Fermi level rises through the gap, the defect's charge goes from +1 to −1. (+1/−1) lies 1.16 eV above the valence-band top and 0.44 eV below the conduction-band bottom. It takes more than one electron at once (negative U), and there the charge 0 lies 0.26 eV higher.", "Counting from the valence-band top, the study from r²SCAN+rVV10's energies, in the same gap, has (+1/−1) at 1.09 eV. That study's figures are by VASP.", "At a charge of −1, it has 2 Ti at 2.62 Å, 1 N at 2.65 Å and 3 Br at 3.02 to 3.16 Å, and 2 Br atoms have moved 0.8 Å away from it. At a charge of +1, it has 2 Br at 2.39 to 2.88 Å, and one Br atom has moved 1.2 Å away from it.", "The remaining notes are on the crystal's structure and ground state.", "At its size, the gap in r²SCAN+rVV10 is typically 20 to 40% too narrow, by our tests, and can be under half the real one."]}, "run_times": {"this_property": ["Our DFT code, r²SCAN single point, 2 runs (6 atoms): 5 s (336 k-points) and 7 s (80 k-points) on 4 vCPUs.", "Our DFT code, r²SCAN single point with band energies, 2 runs (6 atoms, 210 k-points): 4 s (bands at 12 k-points) and 13 s (bands at 219 k-points) on 4 vCPUs.", "Our DFT code, HSE06 single point (6 atoms, 128 k-points): 12 s on 16 vCPUs (Intel Xeon).", "Our DFT code, r²SCAN single point with band energies (6 atoms, 216 k-points, bands at 4 k-points): 7 s on 4 vCPUs (Intel Xeon).", "Our DFT code, r²SCAN DFPT Γ-point phonons, permittivity and Born charges with their ground state (6 atoms, 210 k-points, 1,666-point k-mesh for the density and further k-points of its own for the field's response): 2.3 min on 16 vCPUs (Intel Xeon).", "pydefect, finite-size charge corrections, 14 runs: 2 to 3 s each on 4 vCPUs, summing to 32 s.", "Our DFT code, HSE06 single point of the perfect supercell for the step to the valence-band top (48 atoms, 1 k-point): 26 s on 16 vCPUs (Intel Xeon).", "Our DFT code, HSE06 single point with band edges for the step to the valence-band top (6 atoms, 168 k-points): 27 s on 16 vCPUs (Intel Xeon).", "Its runs, timed or not, include those on the perfect crystal, and the semilocal search for the defect's structures."]}}